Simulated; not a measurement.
{"formula": "Ca12Al14O33", "space_group": "I-4", "property": "the optical frequencies, with the atoms that move in each", "method": {"name": "lattice dynamics at Γ, starting from the crystal as relaxed in revTPSS", "program": "VASP 6.6.1", "run_in": "revTPSS", "as_run": ["VASP calculated the vibrations at Γ from displacements in revTPSS, for the relaxed crystal."], "in_general": "The harmonic frequencies at the zone centre of the primitive cell are calculated in the ground state's own method and magnetic order, for a metal or an insulator. They leave out the longitudinal shift, anharmonicity and the rest of the zone, so they can't show that a crystal is stable. Against 15 or more crystals' measurements, r²SCAN's and HSE06's highest frequency was typically 2 or 3% off, more if soft. Our DFT code gives the force constants, or VASP the forces on displaced atoms, from which our own scripts take them. The scripts impose the crystal's symmetry and the acoustic sum rule, and find the modes.", "caveats": ["The real crystal has an extra oxide ion in a sixth of its cages, at random. This is an ordered model of it."]}, "notes": ["VASP calculated the vibrations at Γ from displacements in revTPSS, for the relaxed crystal."], "caution": "Some of these results are doubtful; see the notes after them.", "values": {"lowest_optical_vibration_at_Γ_in_cm⁻¹": -35, "highest_vibration_at_Γ_without_the_longitudinal_shift_in_cm⁻¹": 912}, "structure": {"cell": {"a": 12.048, "c": 11.953}, "sites": [["Ca", "4e", 0, 0, 0.3211], ["Ca", "4f", 0, 0.5, 0.5135], ["Ca", "8g", 0.112, 0.2471, 0.123], ["Ca", "8g", 0.1347, 0.754, 0.6233], ["Al", "2a", 0, 0, 0], ["Al", "2c", 0, 0.5, 0.25], ["Al", "8g", 0.0166, 0.7691, 0.8571], ["Al", "8g", 0.0178, 0.7309, 0.3928], ["Al", "8g", 0.1258, 0.2502, 0.6257], ["O", "2b", 0, 0, 0.5], ["O", "8g", 0.0352, 0.1917, 0.7235], ["O", "8g", 0.0368, 0.3085, 0.5255], ["O", "8g", 0.0579, 0.5974, 0.3413], ["O", "8g", 0.0602, 0.8935, 0.9206], ["O", "8g", 0.0675, 0.3182, 0.937], ["O", "8g", 0.0698, 0.1935, 0.3069], ["O", "8g", 0.1477, 0.7118, 0.8157], ["O", "8g", 0.1535, 0.7795, 0.4278]], "relaxed_in": "revTPSS", "starting_structure": "a calculated one from the Alexandria database"}, "notes_on_the_results": {"notes": ["Optical vibrations at Γ in cm⁻¹, each with the element that has the largest share of its kinetic energy: 35i (×2, 82% O), 68 (72% Ca), 71 (×2, 72% O), 101 (46% O), 120 (×2, 52% O), 133 (×2, 53% Ca), 134 (51% O), 139 (44% Ca), 144 (67% Ca), 149 (×2, 39% Ca), 152 (56% Ca), 152 (46% Ca), 154 (×2, 58% Ca), 156 (43% O), 158 (46% Ca), 164 (×2, 75% Ca), 168 (65% Ca), 172 (47% Ca), 172 (×2, 45% Ca), 176 (58% Ca), 177 (45% O), 180 (55% Ca), 180 (×2, 48% Ca), 182 (75% Ca), 184 (48% O), 189 (×2, 56% Ca), 201 (×2, 69% Ca), 204 (53% O), 206 (54% O), 211 (×2, 50% O), 215 (51% Ca), 220 (×2, 51% O), 231 (47% O), 232 (×2, 49% O), 233 (51% O), 234 (69% O), 240 (64% Ca), 242 (68% O), 246 (48% O), 246 (×2, 54% Ca), 255 (×2, 58% O), 255 (66% Ca), 257 (48% Ca), 259 (×2, 58% Ca), 262 (56% O), 265 (62% O), 266 (×2, 59% O), 268 (62% O), 272 (65% O), 274 (×2, 58% O), 278 (44% O), 286 (×2, 56% O), 287 (59% O), 289 (67% O), 296 (71% O), 300 (×2, 63% O), 303 (77% O), 306 (79% O), 309 (×2, 68% O), 316 (80% O), 326 (88% O), 330 (×2, 54% O), 335 (69% O), 338 (47% O), 340 (×2, 48% O), 342 (48% O), 349 (×2, 52% O), 350 (66% O), 368 (68% O), 371 (×2, 75% O), 378 (79% O), 378 (77% O), 387 (×2, 62% O), 391 (80% O), 398 (69% O), 399 (76% O), 400 (×2, 75% O), 404 (69% O), 407 (×2, 76% O), 411 (76% O), 422 (77% O), 426 (×2, 78% O), 427 (75% O), 429 (81% O), 434 (61% O), 442 (×2, 60% O), 493 (×2, 58% O), 501 (63% O), 504 (70% O), 507 (62% O), 527 (61% O), 547 (70% O), 558 (×2, 60% O), 561 (62% O), 563 (55% Al), 573 (×2, 50% Al), 582 (65% O), 591 (×2, 64% Al), 594 (56% Al), 604 (59% Al), 605 (×2, 69% Al), 616 (67% Al), 621 (71% Al), 626 (57% Al), 636 (×2, 64% Al), 754 (71% O), 763 (×2, 58% O), 765 (58% O), 797 (62% O), 797 (×2, 66% O), 802 (75% O), 806 (×2, 71% O), 807 (74% O), 820 (×2, 74% O), 826 (73% O), 836 (72% O), 836 (56% O), 836 (×2, 73% O), 837 (71% O), 859 (79% O), 866 (84% O), 868 (×2, 77% O), 869 (85% O), 874 (85% O), 880 (×2, 81% O), 898 (81% O), 899 (76% O), 909 (×2, 75% O), 912 (74% O). In a polar crystal these are the transverse frequencies.", "The lowest frequency is too near zero to tell whether the crystal would distort, since for such a vibration a real one under 60 cm⁻¹ can't be told from an imaginary one.", "By site, the lowest vibration's kinetic energy is 71% O1 and 11% Ca4.", "With an imaginary vibration, no element's frequency in step with its copies is given, nor the root mean square of all."], "on_the_method": {"caveats": ["The lowest frequency is too near zero to tell whether the crystal would distort, since for such a vibration a real one under 60 cm⁻¹ can't be told from an imaginary one."]}}, "run_times": {"this_calculation": ["VASP, revTPSS forces in one displaced cell for Γ phonons, 90 runs (59 atoms, 3×3×3 k-mesh): 19 to 50 min each on 16 vCPUs, summing to 40 h."]}}